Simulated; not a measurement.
{"formula": "P2Te2O9", "space_group": "Cc", "property": "band gap", "method": {"name": "HSE06, without phonons or spin–orbit coupling, but for the values that name the coupling", "program": "dft"}, "notes": ["The change that spin–orbit coupling makes to the gap is from HSE06 made self-consistent with it.", "Coordinates of k are in the reciprocal axes of the conventional cell."], "values": {"band_gap_eV": 5.07, "gap_type": "direct", "valence_top_at": "zone-boundary point k = (0, 1, 0)", "conduction_bottom_at": "zone-boundary point k = (0, 1, 0)", "least_direct_gap_eV": 5.07, "band_gap_with_spin_orbit_eV": 4.92, "gap_type_with_spin_orbit": "indirect, but nearly direct", "least_direct_gap_with_spin_orbit_eV": 4.94}, "measured": ["Measured: band gap 4.3 eV."], "structure": {"cell": {"a": 5.373, "b": 13.675, "c": 9.606, "beta": 103.4}, "sites": [["P", "4a", 0, 0.0971, 0], ["P", "4a", 0.0588, 0.1832, 0.5913], ["Te", "4a", 0.0252, 0.4697, 0.0574], ["Te", "4a", 0.256, 0.2104, 0.2947], ["O", "4a", 0.0051, 0.2039, 0.9519], ["O", "4a", 0.0103, 0.1909, 0.4268], ["O", "4a", 0.0411, 0.2831, 0.6618], ["O", "4a", 0.0736, 0.0934, 0.1651], ["O", "4a", 0.1932, 0.0352, 0.9415], ["O", "4a", 0.2297, 0.4455, 0.4416], ["O", "4a", 0.3296, 0.1407, 0.6469], ["O", "4a", 0.3566, 0.3842, 0.1314], ["O", "4a", 0.4754, 0.1082, 0.3872]], "relaxed_in": "r²SCAN", "starting_structure": "a measured one from the Crystallography Open Database"}, "ground_state": {"method": "r²SCAN", "program": "dft", "energy_above_hull_meV_per_atom": 0, "band_gap_eV": 4.22, "band_gap_with_spin_orbit_eV": 4.08, "magnetic_order": "none"}, "notes_on_the_results": {"notes": ["The conduction bands are as low at a point near k = (0.09, 1, 0.16), to within 0.01 eV."], "on_the_method": {"known_error": "In our tests on crystals other than halides to which it gave 4 to 6 eV, HSE06 missed 14 measured band gaps by 0.4 eV on average, nearly always too narrow, and 28 edges of absorption by as much, either way."}}, "run_times": {"this_property": ["HSE06 single point with band energies, 2 runs (26 atoms, bands at 2 k-points): 35 s (12 k-points) and 53 s (20 k-points) on 16 vCPUs (AMD EPYC).", "HSE06+SOC single point with band energies (26 atoms, 12 k-points, bands at 2 k-points): 2.9 min on 32 vCPUs (AMD EPYC).", "Together these used 1.9 vCPU-hours."]}}